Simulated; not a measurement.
{"what": "Modifying a surface, as before an etch: O replaced by 2 Cl, on bare α-Al₂O₃(0001)", "coverage": "4 exchanges in the cell, which is 2.9 per nm², or 4/7 for each (1×1) cell of the unreconstructed face", "series": "The coverage changes, through 1, 4, 7 and 10 in the cell.", "method": "Plane-wave PAW DFT in our DFT code, with a smooth cutoff centred on 570 eV, a Γ-centred 2×2 mesh, a dipole correction, and Gaussian smearing of 0.02 eV, extrapolated to zero. Slabs and gases were relaxed in r²SCAN+rVV10. RPBE, rev-vdW-DF2 and HSE06 are single points on the r²SCAN+rVV10 structures and lattice, and of those only rev-vdW-DF2 has dispersion. The cell keeps the untreated lattice, so a modified layer can be strained. Energies have no zero-point, thermal or spin–orbit terms, and none is a barrier. Each slab's energy had a search for lower electronic states, spin-polarised ones included (a lighter one in HSE06). Each gas is the lowest of a few shapes, in each functional's own lowest spin, which needn't be the measured ground state.", "starting_surface": "Al₅₆O₈₄, over 137.0 Å². The slab was cut from the bulk crystal, with 4 Al–O₃–Al layers, of which the lowest is held. Its back is bare and relaxed.", "search": "Basin hopping with short anneals, on the learned potentials PET-MAD-XS and PET-MAD-S (1.6), which have no spin, tried 8,067 structures, with the added atoms on the surface, in its bonds and beneath it. From the lowest, 200 more were tried on another learned potential. The lowest structures at a neighbouring coverage (after a further search) and with other added elements were also tried here, first on a learned potential. The structure shown was missed by this coverage's own search, and found by a further search from a neighbouring coverage's lowest. The surface's own atoms could move, but none was added or lost beyond the exchange, which fixes only the net composition. A structure didn't count if a molecule had come off, if two like added atoms had bonded, if one lay among the held atoms, or if it stood over 6 Å above the starting top. DFT calculated 24 of them and relaxed 22, with PET-MAD-S choosing the optimiser's steps. The lowest in this cell needn't be the real surface's form, nor one that it can reach.", "known_errors": "This surface's values haven't been checked against measurements. On elemental metals, r²SCAN+rVV10 overbound 14 measured adatoms by a mean 12% of their bonds (0.41 eV), and RPBE erred by 5%. Against nine measured enthalpies of reactions among main-group gases, the bare electronic energies were off by a mean 2% (0.16 eV) in r²SCAN+rVV10, 8% in RPBE, 5% in rev-vdW-DF2 and 2% in HSE06. Against four of tungsten's fluorides, which also lack spin–orbit coupling, r²SCAN+rVV10 overbound by a mean 7% (0.9 eV). Removal energies haven't been checked against measurements, and aren't etch rates. They can jump by several eV between coverages, with how well the hole heals. Of about 1,600 whose remaining atoms another calculation also reached, a fifth were over 10% lower with the rest in its lowest known form. RPBE's removal energies can be far below the others'. In one test each on Si, TiN and HfO₂, relaxing the slabs in RPBE at its own volume raised them by 1, 5 and 19% (up to 0.65 eV), which closed under a fifth of that difference. A second search, twice as hard and from another seed, ended over 0.05 eV a cell above or below the first in 3 of 78 plain overlayers, and in 33 of 76 rebuilt layers. Those 33 differed by a median 3% of the mean reaction energy (0.04 eV), and four by over 10%. On the same structures and one k-point, VASP differed from our DFT code by a mean 0.7% in both 173 reaction energies (0.01 eV) and 100 removal energies (0.03 eV). Lower structures can still have been missed. A rebuilt layer's shift of levels depends on the structure that its search ended in, which all the methods share. In 76 such layers a second search moved it by a mean 22% (0.24 eV) in r²SCAN+rVV10, and by up to 2 eV, with a change of sign. It moved 78 plain overlayers' shifts by a mean 4%, and seven of those by 0.05 to 0.5 eV.", "lowest_structure_in_r²SCAN+rVV10": "Back bonds broken in the cell, besides those of the atoms that were exchanged: 5. Added atoms that lie beneath a neighbour: 0. Atoms other than H, N, O, S and halogens that lie over 1.2 Å from the starting places that they best match: 5 Al (up to 3.7 Å; 1 lifted by over 1.5 Å, and at most 2.2). New bonds among the surface's own atoms: 9 Al–O.", "reaction_energies_eV (negative is downhill)": [{"reaction": "O(surface) + 2 HCl(g) → 2 Cl(surface) + H₂O(g)", "mean_from_the_starting_surface": {"r²SCAN+rVV10": -1.69, "RPBE": -1.64, "rev-vdW-DF2": -1.63, "HSE06": -1.61}, "methods_on_its_sign": "they agree", "mean_from_1_to_4_in_the_cell": {"r²SCAN+rVV10": -1.69, "RPBE": -1.52, "rev-vdW-DF2": -1.61, "HSE06": -1.59}}, {"reaction": "O(surface) + Cl₂(g) → 2 Cl(surface) + 1/2 O₂(g)", "mean_from_the_starting_surface": {"r²SCAN+rVV10": -1.12, "RPBE": -1.09, "rev-vdW-DF2": -0.93, "HSE06": -0.95}, "methods_on_its_sign": "they agree"}], "taking_off_an_atom": {"about": "The energy to take one atom of the surface into the gas, alone or with ligands from within 5 Å. PET-MAD-S ranked up to 12 unlike atoms that have enough within that reach, mostly with only their own and the nearest others, and DFT relaxed what the easiest of those left behind. That had no further search, so each value is an upper bound on its reaction's energy in this cell. A lone atom was taken from a modified site. Bonds and moves are net changes, since a like atom can drop into the hole. Only these products were tried.", "from_this_surface": [{"leaves_as": "AlCl₃(g)", "its_unpaired_electrons_in_r²SCAN+rVV10": 0, "energy_eV": {"r²SCAN+rVV10": 5.73, "RPBE": 3.56, "rev-vdW-DF2": 5.22, "HSE06": 4.75}, "methods_on_the_sign": "they agree", "bonds_cut": {"Al–O": 3, "Al–Cl": 4}, "its_ligands": "It had 2 of its 3 ligands, and took 1 from other atoms.", "atoms_tried": 11, "largest_move_of_the_rest_Å": 0.41}]}, "the_modified_layer": {"about": "All in r²SCAN+rVV10, as means over each group. For the surface's own atoms, two numbers are the values before and after the modification. Bonds are judged by distance. A back bond joins two of the starting surface's atoms, other than H and terminal groups, and counts as broken once it's 25% longer or another atom has gone into it. ICOHP (more negative for a stronger covalent bond, and not a bond energy) and the bond order ICOBI come from our DFT code's own, still provisional projection, and compare only between bonds of the same elements. Bader's charges are left out where their basins are in doubt. Löwdin's depend on the projection, and show only trends.", "added_atoms": [{"atoms": "4 Cl, bonded to 1 Al", "height_over_those_Å": 1.84, "Bader_charge_e": -0.83, "Löwdin_charge_e": -0.28, "Cl–Al": {"length_Å": 2.085, "ICOHP_eV": -7.91, "ICOBI": 0.95}}, {"atoms": "4 Cl, bonded to 2 Al", "height_over_those_Å": 1.69, "Bader_charge_e": -0.83, "Löwdin_charge_e": -0.16, "Cl–Al": {"length_Å": 2.31, "range_Å": [2.23, 2.37], "ICOHP_eV": -4.68, "ICOBI": 0.54}}], "lowest_and_highest_added_atom_over_the_starting_top_Å": [0.26, 3.0], "mean_distance_to_the_nearest_like_added_atom_Å": {"Cl": 3.59}, "the_surface's_atoms": [{"atoms": "8 Al, bonded to 1 Cl of the added atoms", "rise_Å": 0.4, "Bader_charge_e": [2.56, 2.56], "change_of_Löwdin_charge_e": -0.14, "back_bonds_an_atom": {"before": 3.8, "kept": 3.1, "lost_in_the_exchange": 0.6, "new": {"O": 0.2}}, "kept_back_bonds": {"to": "O", "length_Å": [1.765, 1.798], "ICOHP_eV": [-6.14, -5.62], "ICOBI": [0.589, 0.523]}}, {"atoms": "1 Al, bonded to 2 Cl of the added atoms", "rise_Å": 0.98, "Bader_charge_e": [2.55, 2.55], "change_of_Löwdin_charge_e": -0.26, "back_bonds_an_atom": {"before": 3.0, "kept": 1.0, "lost_in_the_exchange": 2.0, "new": {"O": 2.0}}, "kept_back_bonds": {"to": "O", "length_Å": [1.687, 1.759], "ICOHP_eV": [-6.94, -6.02], "ICOBI": [0.701, 0.586]}}, {"atoms": "1 lifted Al, bonded to 2 Cl of the added atoms", "rise_Å": 2.2, "Bader_charge_e": [2.6, 2.53], "change_of_Löwdin_charge_e": -0.09, "back_bonds_an_atom": {"before": 6.0, "kept": 0.0, "broken": 3.0, "lost_in_the_exchange": 3.0, "new": {"O": 2.0}}}], "broken_back_bonds_in_the_cell": 5}, "levels_eV": {"about": "The edges are the highest filled and lowest empty levels on the mesh, from the vacuum over the top face. The whole slab's are often states of its untreated back, so the upper half's take only levels with a third or more of their weight above about the starting slab's middle, and can jump by 1 eV or more as a level crosses that share. They are a thin slab's, which may be surface states, and aren't the bulk's ionisation energy or electron affinity.", "edges": {"r²SCAN+rVV10": {"before": {"whole_slab": [-6.65, -1.29], "upper_half": [-6.65, -1.29]}, "after": {"whole_slab": [-7.73, -3.29], "upper_half": [-7.73, -2.78]}}, "HSE06": {"before": {"whole_slab": [-7.37, -1.19], "upper_half": [-7.37, -1.19]}, "after": {"whole_slab": [-8.42, -3.26], "upper_half": [-8.42, -2.6]}}}, "rise_of_the_vacuum_level_over_the_held_atoms'_potential": {"r²SCAN+rVV10": 2.08, "RPBE": 2.05, "rev-vdW-DF2": 1.94, "HSE06": 2.14}}, "other_structures": {"others_that_r²SCAN+rVV10_relaxed_to_within_0.01_to_0.2_eV_a_cell": 0, "some_with_other_sites_or_bonds (which needn't be the next lowest)": [{"r²SCAN+rVV10_energy_above_this_one_eV_a_cell": 0.76, "added_atoms": "5 Cl bonded to 1 Al; 3 Cl bonded to 2 Al. Broken bonds of the surface's own: 0. New ones: 2."}, {"r²SCAN+rVV10_energy_above_this_one_eV_a_cell": 0.8, "added_atoms": "5 Cl bonded to 2 Al; 3 Cl bonded to 1 Al. Broken bonds of the surface's own: 4. New ones: 7."}]}, "structure": {"about": "Relaxed in r²SCAN+rVV10, in Cartesian Å, and without its 63 deepest atoms.", "cell": [[12.576, 0.0, 0.0], [-6.288, 10.891, 0.0], [0.0, 0.0, 26.0]], "added": ["Cl 9.73 3.02 11.76", "Cl -3.59 9.53 11.59", "Cl 3.68 10.30 11.36", "Cl 5.98 1.44 11.35", "Cl 0.51 6.47 11.20", "Cl 1.59 3.29 11.17", "Cl 6.23 5.05 11.07", "Cl 4.46 7.10 9.03"], "others": ["Al 6.37 3.31 9.96", "Al 1.74 5.13 9.75", "Al 9.49 2.70 9.72", "Al -3.57 9.59 9.50", "Al 5.38 0.90 9.27", "Al 3.66 10.28 9.26", "Al -0.12 7.24 9.15", "Al 0.94 2.52 9.11", "O 7.83 2.93 9.11", "O 5.11 2.64 8.92", "O -2.22 10.73 8.79", "O 9.59 1.13 8.72", "O 0.56 4.23 8.66", "O 3.00 4.62 8.63", "O -0.25 8.86 8.62", "O -0.36 1.51 8.61", "O 1.48 6.59 8.61", "O 10.54 3.47 8.60", "O -1.40 6.22 8.59", "O -2.92 8.26 8.59", "O 2.36 9.30 8.58", "O -4.71 10.47 8.57", "O 6.87 0.46 8.52", "O 2.48 2.00 8.52", "O 5.15 9.71 8.49", "Al 3.72 3.16 7.88", "Al -1.02 4.66 7.80", "Al 6.32 10.84 7.80", "Al 2.66 7.75 7.76", "Al 7.99 1.62 7.76", "Al -1.72 9.31 7.68", "Al 0.95 9.85 7.51", "Al 10.82 2.05 7.41", "Al 2.66 0.57 7.37", "Al -2.69 6.87 7.36", "Al 5.38 8.33 7.22", "Al 1.80 5.14 7.21", "O 3.94 1.69 6.52", "O 9.17 2.50 6.50", "O -2.30 5.19 6.50", "O 1.31 8.24 6.47", "O 8.37 0.12 6.47", "O -0.66 10.28 6.47", "O -4.18 7.28 6.46", "O 2.95 6.35 6.46", "O -0.64 3.24 6.46", "O 4.67 4.11 6.46", "O 11.18 0.48 6.45", "O 0.20 5.63 6.44", "O 6.60 9.45 6.44", "O -3.12 9.89 6.43", "O 3.78 8.71 6.42", "O 1.10 0.96 6.42", "O -1.49 7.91 6.41", "O 5.75 6.78 6.41", "O 6.69 2.04 6.40", "O 7.52 4.73 6.40", "O 2.16 3.58 6.39", "Al 6.28 3.68 5.76", "Al 9.04 4.17 5.66", "Al 4.47 5.79 5.64", "Al 5.38 0.97 5.64", "Al 3.59 10.37 5.63", "Al -4.44 8.85 5.62", "Al 0.01 7.27 5.60", "Al 0.85 2.58 5.59", "Al 7.27 6.31 5.44", "Al 3.52 3.13 5.20", "Al 8.12 1.49 5.18", "Al -0.90 4.68 5.18", "Al -6.28 10.89 5.17", "Al 2.67 7.80 5.15", "Al -1.78 9.34 5.14"]}, "beyond_DFT": {"method": "The RPA is exact exchange and the random-phase approximation's correlation on PBEsol's orbitals, in our DFT code, as single points without spin on the r²SCAN+rVV10 structures, and rSE adds renormalised single excitations. The slabs have one shifted k-point, or 2×2 where that needed a large correction, and 10 Å or more of vacuum, and the response a cutoff of 200 eV, with our DFT code's own corrections for the mesh and that cutoff. A 2×2 mesh moved three such energies by at most 2%, and six with large corrections by 1 to 22% (about 0.02 eV at most). 400 eV moved three on Si(100) by about 1%. These values haven't been checked against measurements.", "k_mesh": "1×1", "reaction": "O(surface) + 2 HCl(g) → 2 Cl(surface) + H₂O(g)", "mean_from_the_starting_surface_eV": {"RPA": -1.55, "RPA+rSE": -1.46}}, "run_times": ["r²SCAN+rVV10 relaxation of the starting surface in our DFT code, with other functionals' single points (140 atoms): 652 s on 16 vCPUs (AMD EPYC).", "r²SCAN+rVV10 relaxations of a gas in our DFT code, with other functionals' single points, 5 runs (2 to 4 atoms): 64 to 800 s each on 8 vCPUs (AMD EPYC).", "relaxations with the treatment undone, on the learned potential PET-MAD-S (1.6): 198 s on 16 vCPUs (AMD EPYC 9755).", "HSE06 single points in our DFT code, from r²SCAN+rVV10's states (140 atoms): 32 s on one H200.", "basin hopping on the learned potentials PET-MAD-XS and PET-MAD-S (1.6), 3 runs (144 atoms): 3,239 to 4,185 s each on 16 vCPUs (AMD EPYC, Intel Xeon).", "random changes to structures, with no calculation: 12 s on 4 vCPUs (AMD EPYC).", "relaxations with a learned potential, and not DFT, 3 runs (144 atoms): 2 to 27 s each on one shared H100.", "r²SCAN+rVV10 relaxations of a coverage's candidates in our DFT code, with other functionals' single points, 2 runs (144 atoms): 657 to 3,723 s each on 16 vCPUs (AMD EPYC).", "r²SCAN+rVV10 relaxations of the surfaces that products leave behind, in our DFT code, with other functionals' single points (140 atoms): 626 s on 16 vCPUs (AMD EPYC).", "HSE06 single points in our DFT code, from r²SCAN+rVV10's states (144 atoms): 56 s on one H100.", "the RPA on PBEsol's orbitals, in our DFT code, 3 runs (2 to 144 atoms): 12 to 51 s each on one H100.", "the RPA on PBEsol's orbitals, in our DFT code (140 atoms): 51 s on one H200."]}